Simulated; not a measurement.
{"formula": "LiGdSe2", "space_group": "R-3m", "property": "phonon spectrum", "method": {"name": "harmonic phonons by finite displacements in r²SCAN", "program": "The DFT code for the forces and phonopy 4.13 for the interpolation, with our own scripts for the force constants and sums", "known_error": "In our tests of r²SCAN on magnetic insulators, mostly with a U, the highest optical frequency at Γ, without any longitudinal shift, was typically 1% from the measured one and at worst 35% (17 crystals), and the entropy, which lacks the spins' part, up to 22% too low (4)."}, "notes": ["The force constants are from frozen waves at 8 distinct wavevectors, on a superlattice that is at least 8 Å across.", "In its magnetic state the force constants repeat in a cell 2 times the primitive one, in which modes are counted.", "The LO–TO splitting is from Born charges and ε∞ found by perturbation theory with PBEsol, on the crystal as relaxed in PBEsol, so the longitudinal modes and the highest frequency are less sure than the rest.", "The modes are counted in a larger cell than the crystal's primitive one, and each wave holds several of the crystal's own. So Γ, the zone's boundary and a wave that doubles the cell are here the larger cell's, and no frequency counts as the crystal's value at one of those.", "On a superlattice under 10 Å across the displacements may be off by 5% or more, since it has few of the long waves on which they rest.", "The sums over the modes are given whether or not the crystal survives to each temperature, and leave out anharmonicity, thermal expansion and the spins' part.", "An instability between the calculated wavevectors could be missed, as could a weak one to a uniform strain.", "The Debye temperature is that of a Debye spectrum with the same mean frequency, and can lie far from the usual one, which rests on the sound waves.", "The dispersion's lines are in the reciprocal axes of the conventional cell, and run from Γ up to the wave that doubles the cell in which modes are counted, so each point also has the modes that are folded onto it. A point with * is interpolated, which is least sure for the lowest branches, and can make a real mode imaginary. At ζ = 0 the longitudinal modes have their shift for that direction. On a superlattice under 10 Å across, a low mode with * can be off by half or more, as one was in our test of HfVGe. The moments make some equivalent directions unlike. Each line is only one of those, and its indices don't say which.", "Wavevectors q are in the reciprocal axes of the conventional cell.", "The remaining notes are on the crystal's structure and ground state.", "The gap in r²SCAN is typically 20 to 30% too narrow, by our tests.", "r²SCAN can choose the wrong magnetic order, or give one to a crystal that really has none."], "caution": "The crystal's structure or ground state is in some doubt; see the notes after the results.", "structure": {"cell": {"a": 4.107, "c": 19.494}, "sites": [["Li", "3a", 0, 0, 0], ["Gd", "3b", 0, 0, 0.5], ["Se", "6c", 0, 0, 0.2511]], "relaxed_in": "r²SCAN", "starting_structure": "a calculated one from the Materials Project"}, "values": {"has_imaginary_modes": false, "highest_frequency_cm-1": 308, "dispersion_in_the_larger_cell_cm-1": {"(ζ, 0, 0)": {"ζ = 0": [0, 0, 0, 55, 72, 102, 117, 121, 125, 126, 127, 127, 130, 141, 141, 144, 145, 153, 166, 169, 170, 234, 238, 245], "ζ = 3/8*": [60, 61, 68, 77, 104, 106, 123, 125, 128, 130, 133, 137, 142, 147, 151, 152, 154, 156, 162, 164, 181, 184, 211, 225], "ζ = 3/4*": [52, 58, 58, 86, 89, 100, 116, 119, 119, 131, 131, 144, 149, 151, 153, 154, 155, 157, 158, 162, 181, 207, 211, 234], "ζ = 9/8*": [34, 48, 57, 59, 79, 102, 111, 121, 126, 127, 128, 130, 137, 145, 148, 151, 153, 156, 158, 164, 178, 208, 208, 276], "ζ = 3/2": [55, 55, 72, 72, 102, 102, 125, 125, 126, 126, 130, 130, 141, 141, 145, 145, 153, 153, 169, 169, 170, 170, 239, 239]}, "(ζ, ζ, 0)": {"ζ = 0": [0, 0, 0, 55, 72, 102, 117, 121, 125, 126, 127, 127, 130, 141, 141, 144, 145, 153, 166, 169, 170, 234, 238, 245], "ζ = 1/6*": [48, 49, 66, 67, 86, 88, 118, 118, 126, 127, 135, 136, 140, 144, 144, 148, 155, 156, 158, 158, 199, 206, 228, 231], "ζ = 1/4*": [52, 58, 58, 86, 89, 100, 116, 119, 119, 131, 131, 144, 149, 151, 153, 154, 155, 157, 158, 162, 181, 207, 211, 234], "ζ = 1/3*": [54, 55, 65, 92, 98, 100, 121, 125, 125, 130, 136, 142, 143, 150, 151, 153, 154, 157, 164, 170, 184, 187, 206, 225], "ζ = 1/2": [55, 55, 72, 72, 102, 102, 125, 125, 126, 126, 130, 130, 141, 141, 145, 145, 153, 153, 169, 169, 170, 170, 239, 239]}, "(0, 0, ζ)": {"ζ = 0": [0, 0, 0, 55, 72, 102, 117, 117, 125, 126, 127, 127, 130, 141, 144, 144, 145, 153, 166, 169, 170, 197, 238, 292], "ζ = 3/8*": [3, 11, 21, 57, 72, 103, 116, 117, 126, 127, 127, 127, 130, 143, 145, 145, 146, 154, 164, 166, 172, 198, 236, 294], "ζ = 3/4*": [13, 21, 41, 61, 72, 104, 113, 114, 126, 127, 127, 130, 131, 145, 148, 148, 150, 154, 158, 164, 173, 202, 228, 300], "ζ = 9/8*": [24, 28, 55, 65, 71, 107, 110, 111, 126, 127, 127, 130, 135, 145, 150, 150, 152, 152, 162, 164, 172, 204, 217, 306], "ζ = 3/2": [30, 30, 61, 66, 71, 108, 109, 110, 126, 127, 127, 131, 137, 145, 149, 151, 151, 151, 162, 170, 171, 205, 211, 308]}}, "density_of_states": {"bin_width_cm-1": 20, "percent_of_modes": [0, 1, 9, 6, 5, 7, 21, 28, 8, 3, 6, 4, 1, 0, 0, 0]}, "mean_frequency_cm-1": 135, "mean_frequency_by_element_cm-1": {"Li": 174, "Gd": 104, "Se": 131}, "debye_temperature_of_the_mean_frequency_K": 259, "widest_gap_cm-1": 0, "zero_point_energy_meV_per_atom": 25.1, "vibrational_free_energy_meV_per_atom": {"50 K": 24, "100 K": 19, "200 K": -3, "298 K": -38, "600 K": -186, "1000 K": -444}, "vibrational_entropy_J_per_K_mol_atoms": {"50 K": 4.6, "100 K": 14.2, "200 K": 28.7, "298 K": 38.1, "600 K": 55.2, "1000 K": 67.8}, "isochoric_heat_capacity_J_per_K_mol_atoms": {"50 K": 9.2, "100 K": 18.2, "200 K": 22.9, "298 K": 24.0, "600 K": 24.7, "1000 K": 24.9}, "isochoric_specific_heat_at_298_K_J_per_g_K": 0.298, "mean_on_site_force_constant_N_per_m": {"Li": 13, "Gd": 124, "Se": 86}, "rms_displacement_along_one_axis_at_298_K_Å": {"Li": 0.21, "Gd": 0.096, "Se": 0.097}, "rms_displacement_along_one_axis_at_0_K_Å": {"Li": 0.122, "Gd": 0.036, "Se": 0.043}, "rms_displacement_by_axis_at_298_K_Å": {"Li": {"c": 0.189, "perpendicular to c": 0.22}, "Gd": {"c": 0.111, "perpendicular to c": 0.087}, "Se": {"c": 0.097, "perpendicular to c": 0.096}}}, "ground_state": {"method": "r²SCAN", "program": "dft", "energy_above_hull_meV_per_atom": 0, "magnetic_order": "antiferromagnetic"}, "notes_on_the_results": {"notes": ["At Γ the optical modes are at 55, 72, 102, 117, 117, 125, 126, 127, 127, 130, 141, 141, 144, 144, 145, 153, 167, 169, 170, 238 and 245 cm⁻¹. That is without the field of a longitudinal wave, with which the highest is 292 cm⁻¹.", "On the zone's boundary, where a wave doubles the cell, the lowest mode at each point is 30 cm⁻¹ at q = (0, 0, 3/2), 43 cm⁻¹ at q = (0, 1/4, 1/2), 48 cm⁻¹ at q = (1/4, 0, 1), 54 cm⁻¹ at q = (1/4, 1/4, 3/2), 55 cm⁻¹ at q = (0, 1/2, 1), 62 cm⁻¹ at q = (1/4, 1/4, 0) and 66 cm⁻¹ at q = (1/2, 0, 1/2). The softest has 56% of its kinetic energy on Gd and 44% on Se, and moves the atoms mostly perpendicular to c. Gd moves furthest.", "The spectrum has no gap wider than 6 cm⁻¹.", "The forces are those of its calculated antiferromagnetic order at 0 K.", "The remaining notes are on the crystal's structure and ground state.", "Learned potentials relaxed some other structures of this formula and put them higher, and DFT didn't calculate them, so one may still be lower."]}, "run_times": {"this_property": ["r²SCAN single point, 58 runs (spin-polarised): from 19 s (16 atoms, 64 k-points) to 72 s (32 atoms, 32 k-points) on 16 vCPUs, summing to 41 min.", "PBEsol single point (16 atoms, 30 k-points, spin-polarised): 13 s on 4 vCPUs (AMD EPYC).", "PBEsol single point (16 atoms, 120 k-points, spin-polarised): 13 s on 16 vCPUs (AMD EPYC).", "PBEsol relaxation (16 atoms, 30 k-points, spin-polarised, 6 steps): 13 s on 16 vCPUs (AMD EPYC).", "PBEsol single point with band energies, 4 runs (16 atoms, 120 k-points, spin-polarised): from 13 s (bands at 15 k-points) to 29 s (bands at 77 k-points) on 16 vCPUs (AMD EPYC), summing to 73 s.", "PBEsol DFPT permittivity and Born charges with their ground state (16 atoms, 72 k-points, 288-point k-mesh for the field's response in a reduced basis, spin-polarised): 8.0 min on 16 vCPUs (AMD EPYC).", "phonopy, phonon spectrum and thermal properties from given force constants (8 atoms): 3 s on 4 vCPUs (AMD EPYC).", "phonopy, phonon density of states from given force constants (8 atoms): 4 s on 4 vCPUs (AMD EPYC).", "phonopy, phonon dispersion from given force constants (8 atoms): 2 s on 4 vCPUs (AMD EPYC).", "Together these used 13 vCPU-hours."]}}